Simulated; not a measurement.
{"formula": "PbTe", "space_group": "Pm-3m", "property": "surface energy and work function", "of": {"face": "(2 2 1)", "termination": "half a plane of Te, with Pb at 0.66 Å beneath it as cut"}, "method": {"name": "r²SCAN+rVV10 on a slab", "program": "dft"}, "notes": ["The cut leaves half of one plane on each side, and a face that ends in a whole plane can have very different values.", "The cut breaks 21.3 Pb–Te (3.43 Å) bonds per nm², for the two new faces together.", "The slab is bare and stoichiometric. A learned potential (PET-OMat) chose its cut and starting positions, from which r²SCAN+rVV10 relaxed it, with its middle held.", "The values leave out spin–orbit coupling."], "caution": "Some of these results are doubtful; see the notes after them.", "values": {"surface_energy_J_per_m2": null, "work_function_eV": null}, "structure": {"cell": {"a": 3.96}, "sites": [["Pb", "1a", 0, 0, 0], ["Te", "1b", 0.5, 0.5, 0.5]], "relaxed_in": "r²SCAN+rVV10", "starting_structure": "a calculated one from the Materials Project", "slab": {"atoms": 48, "thickness_A": 15.8, "surface_cell": {"a": 8.85, "b": 11.2, "gamma": 108.4}}}, "ground_state": {"method": "r²SCAN+rVV10", "program": "dft", "energy_above_hull_meV_per_atom": 253, "magnetic_order": "none"}, "notes_on_the_results": {"notes": ["More than 3.5 Å below the face, neighbouring atoms move 0.8 Å against each other as the slab relaxes, so it may no longer be a piece of this crystal. So its figures are unreliable, and none is given as a value.", "The remaining notes are on the crystal's structure and ground state.", "The crystal lies 253 meV per atom above another structure of this formula, a measured one (COD 9011358) in space group Fm-3m.", "Spin–orbit coupling takes the ground state's density of states at the Fermi level from 0.58 to 0.78 per eV per atom. So large a change may come from a sharp peak, and is then unreliable."], "on_the_method": {"known_error": "None applies, since it gives no value."}}, "run_times": {"this_property": ["The learned potential PET-OMat, first guess at the structure, which DFT may not use (2 atoms): 9 s on 4 vCPUs (AMD EPYC).", "The learned potential PET-OMat, screening and relaxations of candidate slabs, 3 runs (at most 112 atoms): from 23 s (1 face) to 1.9 min (8 faces) on 16 vCPUs (Intel Xeon), summing to 3.5 min.", "r²SCAN+rVV10 relaxation in a fixed cell, 4 runs (cell with vacuum): from 12 s (16 atoms, 49 k-points, 4 steps) to 5.8 min (48 atoms, 20 k-points, 12 steps) on 16 vCPUs (AMD EPYC), summing to 8.1 min.", "r²SCAN+rVV10 single point, 5 runs: from 11 s (16 atoms, 100 k-points, cell with vacuum) to 1.9 min (48 atoms, 35 k-points, cell with vacuum) on 16 vCPUs (AMD EPYC), summing to 4.6 min.", "r²SCAN+rVV10 single point, 3 runs: from 16 s (4 atoms, 1,700 k-points) to 2.1 min (20 atoms, 80 k-points, cell with vacuum) on 4 vCPUs, summing to 3.4 min.", "Together these used 4.6 vCPU-hours.", "These runs were for 4 cuts of its faces together."]}}